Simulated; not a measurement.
{"formula": "HgGa2Se4", "space_group": "I-4", "property": "relaxed structure and ground state", "method": {"name": "BEEF-vdW", "program": "VASP 6.6.1", "in_general": "The crystal is relaxed with density functional theory in VASP, a plane-wave PAW code, using BEEF-vdW, a nonlocal van der Waals functional that was trained on molecules, solids and surfaces, with spin. DFT starts from a learned potential's guess (PET-MAD or PET-OMat) where that lies near the starting structure, and from the starting structure too where the guess goes far. A few collinear magnetic orders are tried wherever a moment survives, and the relaxation keeps the starting symmetry unless such an order lowers it. All this is at 0 K, for perfectly ordered crystals, without zero-point energy, spin–orbit coupling or a Hubbard U. VASP gives the energies, forces and stresses, and our own optimiser moves the atoms and the cell, with the stress corrected for the finite cutoff."}, "structure": {"cell": {"a": 5.932, "c": 11.056}, "sites": [["Hg", "2a", 0, 0, 0], ["Ga", "2b", 0, 0, 0.5], ["Ga", "2c", 0, 0.5, 0.25], ["Se", "8g", 0.2243, 0.2364, 0.6395]], "relaxed_in": "BEEF-vdW", "starting_structure": "a calculated one from the Materials Project", "before_relaxation": {"space_group": "I-4", "cell": {"a": 5.803, "c": 10.873}, "sites": [["Hg", "2a", 0, 0, 0], ["Ga", "2b", 0, 0, 0.5], ["Ga", "2c", 0, 0.5, 0.25], ["Se", "8g", 0.225, 0.237, 0.6388]]}}, "values": {"volume_Å3_per_atom": 27.79, "density_g_per_cm3": 5.6, "formation_energy_eV_per_atom": -0.468, "band_gap_eV": 0.88, "least_direct_gap_eV": 0.88, "magnetic_order": "none"}, "notes_on_the_results": {"notes": ["Relaxed HgGa₂Se₄: space group I-4, 7 atoms in the primitive cell, 27.79 Å³ per atom, 5.60 g/cm³", "Neighbours: Hg has 4 Se at 2.74 Å [HgSe₄ tetrahedron]. Ga1 has 4 Se at 2.47 Å [GaSe₄ tetrahedron, angles 103 to 113°]. Ga2 has 4 Se at 2.48 Å [GaSe₄ tetrahedron, angles 104 to 121°]. Se has 2 Ga at 2.47 and 2.48 Å (110° apart) and 1 Hg at 2.74 Å.", "Formation energy: −0.468 eV per atom, from fcc Hg (space group Fm-3m, not its usual form; BEEF-vdW hardly binds mercury, so this is a much expanded insulator, and not the metal), α-Ga (space group Cmce) and trigonal Se (space group P3_121).", "Magnetism: no moments survive from a start with parallel spins.", "Band gap (BEEF-vdW): 0.88 eV, direct, at Γ."]}, "run_times": {"this_calculation": ["VASP, BEEF-vdW single point, 3 runs (7 atoms): from 27 s (3×3×3 k-mesh, spin-polarised, light settings) to 53 s (128 k-points) on 16 vCPUs, summing to 2.1 min.", "The learned potential PET-OMat, finite-difference Hessian to precondition DFT's relaxation (7 atoms): 5 s on 4 vCPUs (AMD EPYC).", "VASP, BEEF-vdW relaxation (7 atoms, 4×4×4 k-mesh, 3 steps): 1.7 min on 16 vCPUs (AMD EPYC).", "VASP, BEEF-vdW single point with band energies (7 atoms, 5×5×5 k-mesh, bands at 100 k-points): 96 s on 16 vCPUs (AMD EPYC).", "Together these used 86 vCPU-minutes."]}}